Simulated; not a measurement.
{"formula": "Sc3Ga", "space_group": "Immm", "property": "optical response and colour of a metal", "method": {"name": "r²SCAN", "program": "dft", "known_error": "In our tests on 21 metals, its reflectance near 633 nm missed the measured one by 4 percentage points in the median, but by 19 to 28 in copper, TiN and AuAl₂, and in an earlier test by 38 in VN."}, "notes": ["The spectrum is that of independent particles, without local fields or spin–orbit coupling. The free electrons' damping isn't calculated, but taken as 0.1 eV. The transitions between bands are smeared by 0.1 eV, and their lifetimes, which would smooth peaks and dips, are left out.", "A reflectance is a flat surface's at normal incidence, and the colour is that of its mirror reflection in daylight. They and ε are means over polarisations. The film is free-standing and has that mean ε, and the sunlight is AM1.5G. The sphere is far smaller than the wavelength, and a value for a range is a mean over photon energy.", "The lowest plasmon is taken as the first energy at which ε₁ rises through zero with an ε₂ under 2, or under 5 if that zero is sharp. The strongest peak of energy loss can lie far higher. Over 8 eV ε₁ often grazes zero, so the plasmon can be many eV wide, and another zero could have counted. Its energy hasn't been tested against measurement."], "caution": "The crystal's structure or ground state is in some doubt; see the notes after the results.", "structure": {"cell": {"a": 3.506, "b": 4.774, "c": 10.316}, "sites": [["Sc", "2a", 0, 0, 0], ["Sc", "4j", 0.5, 0, 0.2829], ["Ga", "2c", 0.5, 0.5, 0]], "relaxed_in": "r²SCAN", "starting_structure": "a calculated one from the Alexandria database"}, "values": {"unscreened_plasma_energy_of_free_electrons_eV": 3.26, "least_unscreened_plasma_energy_over_polarisations_eV": 2.87, "polarisation_of_plasmon_and_onset": "along a", "lowest_plasmon_eV": 13.68, "interband_onset_eV": null, "reflectance_percent": {"450 nm": 49, "550 nm": 52, "633 nm": 52, "650 nm": 52}, "permittivity_at_633_nm": {"ε1": 0.95, "ε2": 19}, "interband_ε2": {"0.5 eV": 43, "0.75 eV": 41, "1 eV": 32, "1.25 eV": 22, "1.5 eV": 19, "2 eV": 18, "3 eV": 12, "5 eV": 6.3}, "colour_CIELAB": {"L*": 77, "a*": -1, "b*": 2, "C*": 3}, "sunlight_absorbed_by_an_opaque_piece_percent": 45, "daylight_through_a_10_nm_film_percent": 25, "width_of_hyperbolic_range_eV": 0.0, "absorption_of_a_small_sphere_in_water_um2_per_um3": {"400 to 700 nm": 18, "700 to 1350 nm": 6.3}, "mean_interband_ε2_from_800_to_2500_nm": 31}, "ground_state": {"method": "r²SCAN", "program": "dft", "energy_above_hull_meV_per_atom": 50, "magnetic_order": "none"}, "notes_on_the_results": {"notes": ["The free electrons' plasma energy is 3.26 eV (3.5 along a, 3.3 along b and 2.9 along c). The plasmon is given for light polarised along a, where the crystal conducts best. That polarisation's ε₁ first rises through zero at 0.63 eV, but with an ε₂ of 33 that is too damped to count as a plasmon. The lowest zero that is sharp, or has little loss, is the plasmon at 13.68 eV.", "Up to 8 eV, the mean ε₂ of the transitions between bands has local peaks of 45 at 0.6 eV and 8.2 at 5.9 eV. For light polarised along a, the ε₂ of the transitions between bands is already over 1 at 0.3 eV, the lowest energy that is looked at, so no onset is given. A clear window, in which it stays under 1 just above the plasmon, is looked for only where the plasmon lies under 5 eV.", "At 633 nm, by axis, ε is 1.1 + 18i along a, 4.9 + 19i along b and −3.1 + 18i along c. Depending on the polarisation, it reflects 51% along a, 50% along b and 56% along c, a contrast of 6 points.", "The absorption of a small sphere of it in water has no strong, clear peak between 0.5 and 5 eV, but rises to 70 μm² per μm³ by 5 eV. The sphere's plasmon needs ε₁ near −3.5 and a small ε₂.", "From 4.67 eV to 5.36 eV, ε₁ is negative for one polarisation and positive for another, and that is the widest of several such stretches. But to count as hyperbolic it has to be larger in size than ε₂ in both, and no such range is 0.05 eV wide. Within that stretch it comes nearest at 5.00 eV, where ε is −0.17 + 6.6i along a, −2.6 + 6.0i along b and 0.91 + 6.4i along c.", "The remaining notes are on the crystal's structure and ground state.", "Another structure of this formula, one from the Materials Project in space group P6_3/mmc, lies 23 meV per atom below the crystal."]}, "run_times": {"this_property": ["r²SCAN single point with independent-particle optics (4 atoms, 648 k-points, 324-point k-mesh for the optics, 65 bands, k·p interpolation between the k-points): 40 s on 4 vCPUs (Intel Xeon)."]}}